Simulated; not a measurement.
{"formula": "MnS", "space_group": "Amm2", "property": "electric field gradients and quadrupole couplings", "method": {"name": "r²SCAN", "program": "dft", "known_error": "In our tests on 74 crystals, none a known magnet or with a U, 83 quadrupole couplings lay typically 10% from the measured ones, but small ones can be far off, and in four salts with nearly degenerate d orbitals Fe's Mössbauer splittings were mostly 1.6 to 3 times too large."}, "notes": ["The gradients are for atoms at rest. Vzz is the tensor's principal value of largest size. A coupling is the size of eQVzz/h, for the isotope's tabulated quadrupole moment Q (Stone, IAEA, INDC(NDS)-0833, 2021). A site's number counts its element's sites in the structure's order.", "The gradients are those of the magnetic state, whose order, uneven filling of the orbitals or slight distortion can give a site a gradient or an asymmetry that the structure's symmetry forbids. Where it makes a site's atoms differ, the largest is given. An NQR line leaves out the hyperfine field of that order, which would split it.", "The remaining notes are on the crystal's structure and ground state.", "The competing phase MnS in space group F-43m has its ions in tetrahedra, and isn't the usual form, which is rock salt.", "r²SCAN can choose the wrong magnetic order, or give one to a crystal that really has none."], "caution": "The crystal's structure or ground state is in some doubt; see the notes after the results.", "values": {"sites": {"Mn1": {"Vzz_1e21_V_per_m2": -1.96, "asymmetry": 0.37, "Vzz_axis": "along b", "isotope": "55Mn", "quadrupole_coupling_size_MHz": 15.7, "highest_NQR_line_MHz": 4.58}, "Mn2": {"Vzz_1e21_V_per_m2": 2.19, "asymmetry": 0.27, "Vzz_axis": "towards a neighbouring S", "isotope": "55Mn", "quadrupole_coupling_size_MHz": 17.5, "highest_NQR_line_MHz": 5.17}, "S1": {"Vzz_1e21_V_per_m2": 3.51, "asymmetry": 0.31, "isotope": "33S", "quadrupole_coupling_size_MHz": 5.9, "highest_NQR_line_MHz": 3.0}, "S2": {"Vzz_1e21_V_per_m2": -4.21, "asymmetry": 0.07, "isotope": "33S", "quadrupole_coupling_size_MHz": 7.06, "highest_NQR_line_MHz": 3.53}}}, "structure": {"cell": {"a": 3.599, "b": 11.066, "c": 6.375}, "sites": [["Mn", "2a", 0, 0, 0], ["Mn", "4e", 0.5, 0.2079, 0.1141], ["S", "2b", 0.5, 0, 0.2449], ["S", "4d", 0, 0.191, 0.8377]], "relaxed_in": "r²SCAN", "starting_structure": "a calculated one from the Alexandria database"}, "ground_state": {"method": "r²SCAN", "program": "dft", "energy_above_hull_meV_per_atom": 140, "magnetic_order": "antiferromagnetic"}, "notes_on_the_results": {"notes": ["By Löwdin's projections, Mn1's d orbitals hold 5.45 electrons, and dxy + dx²−y² − (dxz + dyz)/2 − dz² is −0.04, with z along the axis of Vzz; Mn2's d orbitals hold 5.42 electrons, and dxy + dx²−y² − (dxz + dyz)/2 − dz² is +0.01, with z along the axis of Vzz. These counts move charge from anions to cations, so they compare only between sites with like neighbours, and to about 0.03 electron. A positive imbalance makes Vzz more positive, but uneven p orbitals, which aren't counted, often outweigh it.", "The remaining notes are on the crystal's structure and ground state.", "The crystal lies 140 meV per atom above another structure of this formula, a measured one (COD 9008854) in space group F-43m.", "Another structure of this formula, a measured one (COD 9008675) in space group Fm-3m, lies 96 meV per atom below the crystal.", "In rougher runs, whose k-points may differ, another magnetic order lies only 0.7 meV per Mn above the one that is given, and has a gap in r²SCAN that is about 0.3 eV narrower.", "Without a U, the gap in r²SCAN of a compound with moments on an open d shell can be several times too narrow."]}, "run_times": {"this_property": ["r²SCAN single point with electric field gradients (12 atoms, 150 k-points, spin-polarised): 31 s on 4 vCPUs (AMD EPYC).", "r²SCAN single point (12 atoms, 150 k-points, spin-polarised): 50 s on 4 vCPUs (AMD EPYC).", "Together these used 5.4 vCPU-minutes."]}}